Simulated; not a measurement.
{"subject": "CdTe with Na on 1.56% of the Cd sites (2.3×10²⁰ cm⁻³)", "series": ["Dopants on 1.56% of the Cd sites of CdTe (2.3×10²⁰ cm⁻³)", "Na on Cd in CdTe"], "host": {"name": "CdTe", "space_group": "F-43m", "conventional_vectors_ang": {"a": [6.517, 0.0, 0.0], "b": [0.0, 6.517, 0.0], "c": [0.0, 0.0, 6.517]}, "about": "Its lattice was relaxed beforehand in our DFT code, with r²SCAN+rVV10.", "conduction_edge_at": "Γ", "valence_edge_at": "Γ"}, "cell": {"about": "One neutral dopant in a periodic cell with the undoped lattice, so the dopants form an ordered array, all of them substitutional, with no pairs, clusters or compensating defects. It doesn't show whether so much can be dissolved, or how much of it would be active in a real sample. In particular, one neutral dopant can't form a negative DX centre by taking another's electron.", "formula": "Cd63Te64Na", "nearest_dopants_apart_ang": 18.4, "vectors_ang": [[0.0, 13.034, 13.034], [13.034, 0.0, 13.034], [13.034, 13.034, 0.0]]}, "structure": {"method": "r²SCAN in VASP 6.6.1 (our patched build), on a k-mesh of 3×3×3, through Γ, with our own optimiser. PBEsol first relaxed 6 starts with no symmetry in a cell of 64 atoms: the dopant on its site, with its neighbours moved out or in, with a bond broken in either of two ways, and shaken. r²SCAN then relaxed the lowest few there, each with the symmetry that it nearly had, and the best once more with no symmetry and a bond stretched. The lowest, and up to three others that might be lower at this concentration, were then relaxed in this cell. A form with less symmetry is taken only if it's lower by about 0.03 eV. In r²SCAN, a dopant whose valence differs from the replaced atom's began with a moment, and unless one is given lost it, or was lower without it. A hybrid's own relaxation, which wasn't run, might trap a carrier that this leaves free.", "site": "Cd site, beside 4 Te", "point_group": "-43m", "keeps_the_site's_symmetry": true, "dopant's_move_ang": 0.0, "bonds_ang": ["Te 2.921", "Te 2.921", "Te 2.921", "Te 2.921"], "the_replaced_atom's_bonds_ang": ["Te 2.822", "Te 2.822", "Te 2.822", "Te 2.822"], "atoms_near_the_dopant_ang": ["Na 0.000 0.000 0.000", "Te 1.686 -1.687 -1.686", "Te -1.687 1.686 -1.686", "Te -1.686 -1.686 1.686", "Te 1.686 1.686 1.686"]}, "lattice_strain": {"method": "r²SCAN in VASP 6.6.1 (our patched build): the doped cell's stress, less the undoped cell's and corrected for the plane waves' cutoff and the forces left on its atoms, over the host's stiffness. This is the strain that would free the cell, to first order, averaged over the dopant's orientations. It includes the free carriers' own effect. The bands below are at the undoped lattice, and the gap's further change is the undoped host's under this strain, in r²SCAN.", "known_error": "Against measured lattices, for 17 dopants in Si, Ge, diamond, GaAs, GaSb and two oxides, the median error in the strain over the dopants' density was 0.25 Å³, or 9%, with every sign right, which passed our check. In those oxides, Nb's in SrTiO₃ was 1% too large, and Sn's in In₂O₃ 37% too small. It has no layered host.", "mean_linear_strain_percent": 0.043, "linear_strain_over_the_dopants'_density_ang3": 1.89, "gap's_further_change_eV": -0.004}, "bands": {"method": "Each method is a self-consistent run in VASP 6.6.1 (our patched build) on the structure above, with a Gaussian smearing of 0.08 eV and no spin–orbit coupling. Our own script unfolds its orbitals by projecting them on the host's Bloch states. A doped cell's band edge is where most of the weight of the host's edge state has gone, so the dopant's own states may lie in the gap beyond it. Where the dopant splits degenerate states, an edge or valley is the mean of those that fold onto one k-point of the cell. Changes are from the same cell with no dopant, and an edge's own shift is against the mean potential at the cores of the host's atoms beyond the dopant's neighbours. A share on an atom is that of the weight within all the atoms' spheres. Carriers count as free where over half of their orbital (or 35%, if that gives a whole number of them) lies on the host's few states nearest the edge, or nearly all on its nearest dozen, and the edge itself holds some. Two filled orbitals that share one such state evenly count as one. The plane waves reach 330 eV, with the PAW files Cd_GW, Na_pv and Te_GW. The undoped host's Fermi surface for that many carriers comes from fine k-meshes of its primitive cell, in the same method, at 0 K, and gives the rigid bands' values. The unfolded band's shift and slope at 4 pairs of k-points then give the values with the dopant, and those with the same carriers in a uniform background in its place. Those points lie away from the array's Bragg planes, on HSE06's surface for the nearest of 0.5, 1, 2 or 3 carriers in the cell. An ordered array also slows an orbital just by mixing in the host's states that it folds nearby, as a random alloy wouldn't. So the slope is divided by that which the same mixture of up to 14 of the nearest would have in the rigid bands. The Fermi level and the edges keep the array's repulsion between those states, except among nearly level ones, whose mean is taken. The optical mass is ne²/ε₀ωp², with ωp unscreened, so a measured plasma edge lies lower by about √ε∞. It has no enhancement by phonons. None of these functionals has the carriers' dynamical screening, which narrows a real doped crystal's gap, and only the hybrid has part of their exchange. The absorption edge is the lowest vertical transition that the carriers don't block, whether or not it's allowed, with no excitons or band tails. The band that holds no carriers is taken to shift as its edge does. The array folds host states near the valence edge onto each other, and the dopant's self-consistent potential mixes them. The scattering potential is the root-mean-square matrix element between those that first become nearly level, about 0.12 eV from the edge and 0.42 Å⁻¹ apart, times the cell's volume. Where a second band is nearly level at the same wavevector, the mean includes the element with it too, which may be zero by symmetry. In the Born approximation the rate of scattering between them goes as its square. It isn't a mobility, and says nothing of scattering between other states. It's left out where the dopant mixes them strongly with further levels.", "known_error": "The masses missed our check against measured plasma energies: for 10 pairs of host and dopant, HSE06's median error was 32%, and the meta-GGAs' 19 to 34%. In HSE06, Mo in In₂O₃ got no mass, and counts as a miss. P in Ge was within 1%, Sn in In₂O₃ about 10% too light, C in GaAs 45% too heavy, and Nb in SrTiO₃ 65% too light. Two labs' masses for Al in ZnO themselves differ by a factor of 1.8. The rise of the absorption edge, or of the Fermi level over the valence edge, missed our check: for 10 donors in oxides and GaN, HSE06's was always above the measured one, by a median of 0.24 eV, or 82%, and the meta-GGAs' by 0.23 to 0.29 eV. It had the right order in 39 of the 41 pairs of one lab's samples that differ by over 0.05 eV. The gap's narrowing by carriers missed our check: for Si in β-Ga₂O₃ and Zn in GaAs, HSE06 gave only about 12% of that inferred from measurements, and the meta-GGAs about 5%. In our tests on F in ZnO and Al in Si, a cutoff of 620 eV with finer grids moved the meta-GGAs' change of gap, Fermi level and mass by at most 1%. For Al in 54 atoms of Si, a finer k-mesh moved HSE06's by 3%, 1% and under 1%. The array's shape matters. For 147 dopants in two shapes of cell, scaled to one concentration, r²SCAN's change of gap differed by a median of 0.012 eV (28% of it), and for one in ten by over 0.04 eV, or more than its own size. Between two shapes of cell, for 120 donors and acceptors in r²SCAN, the dopant's effect on the Fermi level differed by a median of 0.006 eV (2% of its depth), and for one in ten by over 0.04 eV (9%). Its effect on the mass differed by under 4% of the mass for nine in ten. ", "r²SCAN, a meta-GGA": {"k_mesh": "3×3×3, through Γ", "spin": "It was run without spin.", "outcome": "Each dopant gives 1 free hole to the host's valence band, or 2.3×10²⁰ cm⁻³.", "undoped_gap_eV": 1.208, "gap_change_eV": 0.016, "conduction_edge": {"shift_eV": 0.046, "weight_kept_percent": 98, "on_the_dopant_percent": 0.1}, "valence_edge": {"shift_eV": 0.029, "weight_kept_percent": 96, "on_the_dopant_percent": 0.1}, "free_holes": {"with_the_dopant": {"fermi_level_below_the_valence_edge_eV": 0.076, "fermi_level_below_the_conduction_edge_eV": 1.3, "absorption_edge's_rise_eV": 0.161, "optical_mass_in_electron_masses": 0.625, "unscreened_plasma_energy_eV": 0.706}, "undoped_in_a_uniform_background": {"gap_change_eV": 0.007, "fermi_level_below_the_valence_edge_eV": 0.081, "absorption_edge's_rise_eV": 0.157, "optical_mass_in_electron_masses": 0.588, "unscreened_plasma_energy_eV": 0.728}, "undoped_with_rigid_bands": {"fermi_level_below_the_valence_edge_eV": 0.081, "absorption_edge's_rise_eV": 0.15, "optical_mass_in_electron_masses": 0.586, "unscreened_plasma_energy_eV": 0.729, "states_at_the_fermi_level_per_eV_cm3": 4.3e+21}, "rigid_bands'_change_with_spin_orbit_coupling": {"fermi_level's_depth_eV": 0.075, "optical_mass_percent": 3}}, "band_at_the_fermi_surface": {"slope_over_the_undoped_band's": 0.94, "at_each_pair_of_k_points": [0.96, 0.93, 0.93, 0.94], "with_only_the_seven_nearest_put_down_to_the_array": 0.94, "with_the_array's_own_slowing": 0.91, "weight_kept_percent": 93, "on_the_dopant_percent": 0.1, "on_the_replaced_atom_when_undoped_percent": 0.3}, "scattering_potential_for_holes_eV_ang3": 35.0}, "TASK, a meta-GGA made for band gaps": {"k_mesh": "3×3×3, through Γ", "spin": "It was run without spin.", "outcome": "Each dopant gives 1 free hole to the host's valence band, or 2.3×10²⁰ cm⁻³.", "undoped_gap_eV": 1.981, "gap_change_eV": 0.017, "conduction_edge": {"shift_eV": 0.047, "weight_kept_percent": 97, "on_the_dopant_percent": 0.0}, "valence_edge": {"shift_eV": 0.03, "weight_kept_percent": 96, "on_the_dopant_percent": 0.0}, "free_holes": {"with_the_dopant": {"fermi_level_below_the_valence_edge_eV": 0.077, "fermi_level_below_the_conduction_edge_eV": 2.075, "absorption_edge's_rise_eV": 0.158, "optical_mass_in_electron_masses": 0.633, "unscreened_plasma_energy_eV": 0.701}, "undoped_in_a_uniform_background": {"gap_change_eV": 0.008, "fermi_level_below_the_valence_edge_eV": 0.081, "absorption_edge's_rise_eV": 0.153, "optical_mass_in_electron_masses": 0.593, "unscreened_plasma_energy_eV": 0.725}, "undoped_with_rigid_bands": {"fermi_level_below_the_valence_edge_eV": 0.081, "absorption_edge's_rise_eV": 0.145, "optical_mass_in_electron_masses": 0.592, "unscreened_plasma_energy_eV": 0.725, "states_at_the_fermi_level_per_eV_cm3": 4.3e+21}}, "band_at_the_fermi_surface": {"slope_over_the_undoped_band's": 0.94, "at_each_pair_of_k_points": [0.96, 0.93, 0.93, 0.93], "with_only_the_seven_nearest_put_down_to_the_array": 0.93, "with_the_array's_own_slowing": 0.91, "weight_kept_percent": 93, "on_the_dopant_percent": 0.1, "on_the_replaced_atom_when_undoped_percent": 0.3}, "scattering_potential_for_holes_eV_ang3": 32.0}, "LAK, a meta-GGA made for gaps and bonding": {"k_mesh": "3×3×3, through Γ", "spin": "It was run without spin.", "outcome": "Each dopant gives 1 free hole to the host's valence band, or 2.3×10²⁰ cm⁻³.", "undoped_gap_eV": 1.41, "gap_change_eV": 0.013, "conduction_edge": {"shift_eV": 0.043, "weight_kept_percent": 98, "on_the_dopant_percent": 0.1}, "valence_edge": {"shift_eV": 0.03, "weight_kept_percent": 96, "on_the_dopant_percent": 0.1}, "free_holes": {"with_the_dopant": {"fermi_level_below_the_valence_edge_eV": 0.076, "fermi_level_below_the_conduction_edge_eV": 1.499, "absorption_edge's_rise_eV": 0.157, "optical_mass_in_electron_masses": 0.626, "unscreened_plasma_energy_eV": 0.705}, "undoped_in_a_uniform_background": {"gap_change_eV": 0.003, "fermi_level_below_the_valence_edge_eV": 0.08, "absorption_edge's_rise_eV": 0.152, "optical_mass_in_electron_masses": 0.592, "unscreened_plasma_energy_eV": 0.725}, "undoped_with_rigid_bands": {"fermi_level_below_the_valence_edge_eV": 0.08, "absorption_edge's_rise_eV": 0.148, "optical_mass_in_electron_masses": 0.591, "unscreened_plasma_energy_eV": 0.726, "states_at_the_fermi_level_per_eV_cm3": 4.3e+21}}, "band_at_the_fermi_surface": {"slope_over_the_undoped_band's": 0.94, "at_each_pair_of_k_points": [0.96, 0.94, 0.94, 0.94], "with_only_the_seven_nearest_put_down_to_the_array": 0.94, "with_the_array's_own_slowing": 0.92, "weight_kept_percent": 94, "on_the_dopant_percent": 0.1, "on_the_replaced_atom_when_undoped_percent": 0.3}, "scattering_potential_for_holes_eV_ang3": 34.0}, "no_result": {"HSE06": "It wasn't run in this cell."}, "agreement": "The methods agree on the number of free carriers. At the undoped lattice the gap widens in r²SCAN, TASK and LAK. Against the rigid bands', the optical mass changes by no more than 8% in r²SCAN, TASK and LAK."}, "run_times": ["PBEsol relaxation of a doped cell in VASP, 6 runs (64 atoms): 459 to 1,187 s each on 8 vCPUs (Intel Xeon).", "r²SCAN relaxation of a doped cell in VASP, 3 runs (64 to 128 atoms): 773 to 3,771 s each on 32 vCPUs (AMD EPYC).", "r²SCAN bands of the doped cell in VASP (128 atoms): 2,866 s on 32 vCPUs (Intel Xeon).", "r²SCAN bands of the undoped cell in VASP (128 atoms): 5,510 s on 32 vCPUs (AMD EPYC).", "r²SCAN bands of the undoped cell with carriers in a uniform background in VASP (128 atoms): 4,606 s on 32 vCPUs (AMD EPYC).", "TASK bands of the doped cell in VASP (128 atoms): 3,774 s on 32 vCPUs (AMD EPYC).", "TASK bands of the undoped cell in VASP (128 atoms): 4,018 s on 32 vCPUs (Intel Xeon).", "TASK bands of the undoped cell with carriers in a uniform background in VASP (128 atoms): 3,218 s on 32 vCPUs (AMD EPYC).", "LAK bands of the doped cell in VASP (128 atoms): 8,367 s on 32 vCPUs (Intel Xeon).", "LAK bands of the undoped cell in VASP (128 atoms): 5,283 s on 32 vCPUs (AMD EPYC).", "LAK bands of the undoped cell with carriers in a uniform background in VASP (128 atoms): 5,740 s on 32 vCPUs (AMD EPYC).", "r²SCAN stress of the doped cell in VASP (128 atoms): 3,451 s on 32 vCPUs (AMD EPYC).", "r²SCAN stress of the undoped cell in VASP (128 atoms): 3,482 s on 32 vCPUs (AMD EPYC)."]}